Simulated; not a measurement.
{"formula": "In4SnSe8", "space_group": "R3m", "property": "dielectric response", "method": {"name": "r²SCAN perturbation theory for the field, and r²SCAN+rVV10 finite displacements for the vibrations, at 0 K", "program": "dft", "known_error": "In our tests against measurements, in r²SCAN, electronic permittivities were typically 5% off (81 crystals)."}, "notes": ["The values leave out spin–orbit coupling."], "caution": "Some of these results are doubtful; see the notes after them.", "values": {"static_permittivity": null, "electronic_permittivity": null, "ionic_permittivity": null, "refractive_index": null, "principal_refractive_indices": null, "birefringence": null, "reflectance_below_the_gap": null, "electronic_polarisability_Å3_per_formula_unit": null, "static_permittivity_tensor": null, "electronic_permittivity_tensor": null, "born_charges_e": null, "infrared_active_frequencies_cm-1": null, "permittivity_that_each_adds": null, "other_optical_frequencies_cm-1": null, "highest_polar_longitudinal_frequency_cm-1": null}, "structure": {"cell": {"a": 7.906, "c": 19.347}, "sites": [["In", "3a", 0, 0, 0], ["In", "9b", 0.152, 0.848, 0.4665], ["Sn", "3a", 0, 0, 0.6205], ["Se", "3a", 0, 0, 0.3804], ["Se", "3a", 0, 0, 0.8664], ["Se", "9b", 0.1546, 0.8454, 0.716], ["Se", "9b", 0.1677, 0.8323, 0.2166]], "relaxed_in": "r²SCAN+rVV10", "starting_structure": "a calculated one, made by putting other elements into a structure from the Materials Project or the Crystallography Open Database and relaxing it with the learned potential PET-OMat"}, "ground_state": {"method": "r²SCAN+rVV10", "program": "dft", "energy_above_hull_meV_per_atom": 12, "magnetic_order": "none"}, "notes_on_the_results": {"notes": ["The numbers that follow are only as calculated, and are too unsure to count as results. In r²SCAN+rVV10 the least direct gap is only 0.23 eV, under our limit of 0.3 eV, below which the response to a field may not be converged.", "Electronic permittivity ε∞, with the ions held: 8.76 in the plane of a and b and 9.02 along c, with a mean of 8.85. Well below the gap and above the vibrations, the mean gives a refractive index of 2.975, and the birefringence is 0.043, with the higher index for a field along c. The least direct gap is only 0.23 eV in r²SCAN+rVV10, whose gaps are usually too narrow, so the electronic permittivity and the figures that grow with it may be too large. In our tests r²SCAN's ε∞ was 7% above measurement in GaAs, but 29% in Cu₂O, whose band edge has d states.", "Born charges in e, as means over directions, with their range over an element's sites: In +3.40 to +3.52, Sn +4.01, Se −2.66 to −1.79.", "Static permittivity, with the ions free and the cell held: 15.0 in the plane of a and b and 16.3 along c, with a mean of 15.4. Of the 6.56 that the ions add to the mean permittivity, 2.55 comes from the vibration at 150 cm⁻¹ (kinetic energy 50% Se and 46% In) and 1.50 from that at 148 cm⁻¹ (46% Se, 43% In and 11% Sn). The lowest vibration that adds 0.1 or more is at 69 cm⁻¹ (45% In, 34% Se and 21% Sn), and adds 0.22. The polar vibrations' mean frequency, weighted by what each adds and taken over inverse squares, is 138 cm⁻¹.", "Optical vibrations at Γ, without the longitudinal shift, run from 35 to 220 cm⁻¹, and number 36. The lowest optical vibration's kinetic energy is 40% Se, 40% In and 21% Sn, and the highest one's 58% Se and 42% In. With the field that a long polar wave brings, the highest frequency in any direction is 230 cm⁻¹, and that vibration's kinetic energy is 49% Se, 28% Sn and 23% In.", "The remaining notes are on the crystal's structure and ground state.", "In r²SCAN+rVV10, a gap as narrow as this crystal's is often half the real one, or less."]}, "run_times": {"this_property": ["r²SCAN+rVV10 finite-difference Γ-point phonons with their ground state (13 atoms, 5×5×5 k-mesh): 12 s on one H100 GPU.", "r²SCAN DFPT permittivity and Born charges with their ground state (13 atoms, 5×5×5 k-mesh, further k-points of its own for the field's response): 2.0 min on 16 vCPUs (AMD EPYC).", "Together these used 31 vCPU-minutes and 12 s of an H100."]}}